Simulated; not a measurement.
{"formula": "CrPd6Cu", "space_group": "P4/mmm", "property": "magnetic moments under pressure", "method": {"name": "r²SCAN, from cells of slightly less and more volume with the shape and atoms relaxed, at 0 K", "program": "dft", "known_error": "In our tests of r²SCAN on three strongly magnetic metals, the net moment's fall with pressure was within 12% of the measured one in two of them, but three times too small in YFe₂, and in 29 crystals whose d ln m/d ln V was 1 or more, another meta-GGA found no magnetic order in half, and typically differed by a factor of two in the rest."}, "notes": ["The remaining notes are on the crystal's structure and ground state.", "r²SCAN puts the magnetic metals Cr, Fe and Co too low in energy beside many of their compounds, so one that has been made can seem unstable, most of all where that element is among its competing phases.", "r²SCAN can give a metal moments that are too large, or that the real one lacks, and can choose the wrong order."], "values": {"log_moment_slope_with_log_volume": 0.66, "hydrostatic_bulk_modulus_GPa": 172}, "structure": {"cell": {"a": 3.868, "c": 7.72}, "sites": [["Cr", "1a", 0, 0, 0], ["Pd", "1c", 0.5, 0.5, 0], ["Pd", "1d", 0.5, 0.5, 0.5], ["Pd", "4i", 0, 0.5, 0.2515], ["Cu", "1b", 0, 0, 0.5]], "relaxed_in": "r²SCAN", "starting_structure": "a calculated one from the Alexandria database"}, "ground_state": {"method": "r²SCAN", "program": "dft", "energy_above_hull_meV_per_atom": 5, "magnetic_order": "antiferromagnetic"}, "notes_on_the_results": {"notes": ["With 2% less and more volume (steps of 0.02 in ln V), and the shape and atoms relaxed, in the same magnetic order, the pressure changes by +3.63 and −3.26 GPa, which is a bulk modulus of 172 GPa. Each 1% of volume changes a by 0.33% and c by 0.35%.", "The integral of the spin density's size, which is 0.49 μB per atom, changes by −1.35% when squeezed and by +1.31% when stretched, so d ln m/d ln V is 0.66."]}, "run_times": {"this_property": ["r²SCAN relaxation in a fixed cell, 7 runs (16 atoms, 392 k-points, spin-polarised): from 28 s (1 step) to 51 s (3 steps) on 16 vCPUs (AMD EPYC), summing to 4.3 min."]}}